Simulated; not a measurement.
{"formula": "SrPtO3", "space_group": "P6_3mc", "property": "orbital make-up of the electronic states", "method": {"name": "r²SCAN, with Löwdin's projections of the states", "program": "our DFT code", "known_error": "In our tests on 61 crystals, our DFT code and VASP agreed within 0.05 eV on a centre and 1 point on a share nine times in ten, but another choice of orbitals often changes a share by 10 to 60% of itself, and typically moves a centre by 0.1 eV, or by 0.3 for an early metal's d and 0.7 for a metal's p."}, "notes": ["Our DFT code projects the states on free atoms' orbitals, made orthogonal by Löwdin's method, and our own script averages over energy, so counts and shares are approximate.", "A shell's centre is the mean energy of the middle 80% of its filled states, over all its element's atoms, and its marks are the means around their 10% and 90% points. Its count includes its share of the bonds, so a formally empty shell has one too.", "What a shell has below the lowest energy that is counted, as in the 2s bands of N, O and F, is left out, so its count can be short.", "Energies are from the valence-band top, and states are counted down to −12 eV. A shell may have gaps between its marks, so its centre is a mean and needn't be a level. Weight in a distant band can pull a mark far out, and the centre too.", "The shares of the highest filled and the lowest empty state are means over any states that are degenerate with them. Those within 0.3 eV can differ, since a flatter band nearby can outweigh that state.", "The rest of the states lies in shells that aren't named, such as most elements' outer s, or in no orbital, as between the atoms. Most metals' empty p shells aren't projected on, so their neighbours' counts and shares take in part of that weight.", "The empty d shell of Sr is projected on for the shares, and not for the counts.", "The d shell of Sr is wide enough to take in part of the neighbours' states, so its weight in the filled states can be too high.", "These states are calculated without spin–orbit coupling, which would split Pt 5d.", "The remaining notes are on the crystal's structure and ground state.", "In our tests on compounds of Rh, Ir, Pd, Pt or Au with oxygen or a halogen, the gap in r²SCAN was typically 30 to 50% narrower than HSE06's, which may itself be too wide.", "With spin–orbit coupling a gap in r²SCAN is usually too narrow, so it needn't be nearer the real one than the gap without."], "values": {"filled_shells": {"Pt 5d": {"electrons_per_atom": 7.6, "centre_eV": -4.07, "lower_mark_eV": -6.8, "upper_mark_eV": -0.7}, "O 2p": {"electrons_per_atom": 5.0, "centre_eV": -3.54, "lower_mark_eV": -6.5, "upper_mark_eV": -1.1}}, "shares_within_0.3_eV_of_the_valence_band_top_percent": {"O 2p": 55, "Pt 5d": 41, "Sr 4d": 2, "the rest": 2}, "shares_within_0.3_eV_of_the_conduction_band_bottom_percent": {"Pt 5d": 45, "O 2p": 38, "Sr 4d": 6, "the rest": 11}, "shares_of_the_highest_filled_state_percent": {"O 2p": 56, "Pt 5d": 40, "Sr 4d": 2, "the rest": 1}, "shares_of_the_lowest_empty_state_percent": {"Pt 5d": 45, "O 2p": 38, "Sr 4d": 6, "the rest": 12}}, "structure": {"cell": {"a": 5.498, "c": 5.543}, "sites": [["Sr", "2b", "1/3", "2/3", 0], ["Pt", "2a", 0, 0, 0.0983], ["O", "6c", 0.1552, 0.8448, 0.346]], "relaxed_in": "r²SCAN", "starting_structure": "a calculated one from the Alexandria database"}, "ground_state": {"method": "r²SCAN", "program": "our DFT code", "energy_above_hull_meV_per_atom": 67, "magnetic_order": "none"}, "notes_on_the_results": {"notes": ["The remaining notes are on the crystal's structure and ground state.", "The crystal lies 67 meV per atom above another structure of this formula, one built by analogy with a form of CaPtO₃, in space group Cmcm."]}, "run_times": {"this_property": ["Our DFT code, r²SCAN single point with density of states, 2 runs (10 atoms, 180 k-points, 1,440-point k-mesh for the density of states): 13 to 14 s each on 16 vCPUs (AMD EPYC).", "Of these, the runs added for the analysis of the shells (methods run: r²SCAN) used 3.5 vCPU-minutes.", "Of these, the runs added for the analysis of the band edges (methods run: r²SCAN) used 3.7 vCPU-minutes.", "A calculation may also rest on runs that weren't added for it."]}}